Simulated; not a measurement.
{"formula": "AgBi2SbS6", "space_group": "R3", "property": "Raman spectrum", "method": {"name": "harmonic modes at Γ, from force constants by displacements in r²SCAN+rVV10, and Born charges and Raman tensors by perturbation theory in r²SCAN, with Placzek's formula for a powder's areas at 532 nm and 300 K, off resonance", "program": "The DFT code, with our own scripts for the modes, their symmetries and their areas", "known_error": "In our tests on 40 insulators, half of 110 measured Raman lines were met within 1.4%, and nine in ten within 7%; the line of largest area was the one that is measured strongest in 8 of 10 crystals (whose spectra we took from memory), and no efficiency was set against a measured one."}, "notes": ["Strongest means of largest area. Widths aren't calculated, and a narrow line may stand taller.", "Only a few kinds of bond are examined in naming a mode's motion, so it may also stretch others.", "Polar modes are given at their transverse frequencies, with only the Raman area that is scattered within about 15 cm⁻¹ of those. Their longitudinal and oblique waves scatter at other frequencies, and are left out of the lines, the total and the shares.", "The vibrations are calculated without spin–orbit coupling, which can shift them with such heavy atoms.", "Stability away from Γ wasn't calculated.", "The remaining notes are on the crystal's structure and ground state.", "r²SCAN+rVV10 puts Cu's and Ag's filled d levels too high, so such a compound's gap is typically 0.6 to 1.1 eV too narrow, and can close."], "caution": "Some of these results are doubtful; see the notes after them.", "structure": {"cell": {"a": 6.931, "c": 17.429}, "sites": [["Ag", "3a", 0, 0, 0], ["Bi", "3a", 0, 0, 0.2288], ["Bi", "3a", 0, 0, 0.7499], ["Sb", "3a", 0, 0, 0.4355], ["S", "9b", 0.0057, 0.4038, 0.1815], ["S", "9b", 0.0588, 0.6799, 0.0072]], "relaxed_in": "r²SCAN+rVV10", "starting_structure": "a calculated one from the Alexandria database"}, "values": {"lines_allowed_by_symmetry": 18, "strongest_line_cm-1": 298, "strongest_line_percent_of_area": 41, "strongest_line_efficiency_1e-9_per_cm_per_sr": 25000, "total_efficiency_1e-9_per_cm_per_sr": 62000, "lines": [{"frequency_cm-1": 35, "symmetry": "A", "area_percent_of_strongest": null, "kinetic_energy_and_motion": "Ag 85%"}, {"frequency_cm-1": 47, "symmetry": "E", "area_percent_of_strongest": null, "kinetic_energy_and_motion": "Bi 77%"}, {"frequency_cm-1": 59, "symmetry": "A", "area_percent_of_strongest": 1, "kinetic_energy_and_motion": "Bi 72%, Sb 19%"}, {"frequency_cm-1": 85, "symmetry": "E", "area_percent_of_strongest": 4, "kinetic_energy_and_motion": "Ag 51%, Bi 34%"}, {"frequency_cm-1": 105, "symmetry": "A", "area_percent_of_strongest": 20, "kinetic_energy_and_motion": "Bi 56%, S 25%, Sb 19%"}, {"frequency_cm-1": 107, "symmetry": "E", "area_percent_of_strongest": 16, "kinetic_energy_and_motion": "S 34%, Sb 30%, Bi 25%"}, {"frequency_cm-1": 144, "symmetry": "A", "area_percent_of_strongest": 11, "kinetic_energy_and_motion": "S 98%"}, {"frequency_cm-1": 154, "symmetry": "E", "area_percent_of_strongest": 6, "kinetic_energy_and_motion": "S 84%"}, {"frequency_cm-1": 189, "symmetry": "E", "area_percent_of_strongest": 5, "kinetic_energy_and_motion": "S 81%, Sb 15%"}, {"frequency_cm-1": 200, "symmetry": "A", "area_percent_of_strongest": 21, "kinetic_energy_and_motion": "S 95%"}, {"frequency_cm-1": 215, "symmetry": "E", "area_percent_of_strongest": 6, "kinetic_energy_and_motion": "S 88%"}, {"frequency_cm-1": 222, "symmetry": "A", "area_percent_of_strongest": 1, "kinetic_energy_and_motion": "S 61%, Sb 30%"}, {"frequency_cm-1": 244, "symmetry": "E", "area_percent_of_strongest": 3, "kinetic_energy_and_motion": "S 93%"}, {"frequency_cm-1": 272, "symmetry": "A", "area_percent_of_strongest": 4, "kinetic_energy_and_motion": "S 93%; stretches Sb–S"}, {"frequency_cm-1": 274, "symmetry": "E", "area_percent_of_strongest": 4, "kinetic_energy_and_motion": "S 93%; stretches Sb–S"}, {"frequency_cm-1": 298, "symmetry": "A", "area_percent_of_strongest": 100, "kinetic_energy_and_motion": "S 99%; stretches Sb–S"}, {"frequency_cm-1": 304, "symmetry": "E", "area_percent_of_strongest": 18, "kinetic_energy_and_motion": "S 90%; stretches Ag–S and Sb–S"}, {"frequency_cm-1": 321, "symmetry": "A", "area_percent_of_strongest": 26, "kinetic_energy_and_motion": "S 95%"}], "optical_modes_by_where_symmetry_allows_them": {"Raman and infrared": "9A + 9E"}, "mean_electronic_permittivity": 10.93}, "ground_state": {"method": "r²SCAN+rVV10", "program": "dft", "energy_above_hull_meV_per_atom": 69, "magnetic_order": "none"}, "notes_on_the_results": {"notes": ["Its lines under 50 cm⁻¹ aren't counted among the strongest, in the shares or in the efficiencies. They lie close to the laser's own line, and their areas go nearly as the inverse square of an unsure frequency. As calculated, and in percent of the strongest line above 50 cm⁻¹, those areas are 13 at 35 and 35 at 47 cm⁻¹.", "In the vibration at 298 cm⁻¹, with the largest move of an atom taken as 0.1 Å, the first-order changes of length include +0.05 Å for Ag–S (2.45 Å long), −0.10 to −0.06 Å for Sb–S (2.50 to 2.56 Å long, and changing most at 2.50) and −0.04 to +0.07 Å for Bi–S (2.75 to 2.90 Å long, and changing most at 2.90).", "For the three strongest lines above 50 cm⁻¹, the sites with at least 15% of the kinetic energy are: S1 (59%) and S2 (39%) in the A line at 298 cm⁻¹; S2 (85%) in the A line at 321 cm⁻¹; S2 (84%) in the A line at 200 cm⁻¹. An element's sites are numbered in the structure's order.", "With a least direct gap of only 1.00 eV in r²SCAN+rVV10, the Raman strengths are rough, and in our test a gap of 1.2 eV gave ZnO the wrong strongest line. They grow fast as a gap narrows, so any error in the gap shows in them, and a laser of 2.33 eV that is near the real gap, or above it, gives other strengths, by resonance."]}, "run_times": {"this_property": ["r²SCAN+rVV10 finite-difference Γ-point phonons with their ground state (10 atoms, 98 k-points): 2.8 min on 16 vCPUs (Intel Xeon).", "r²SCAN DFPT permittivity and Born charges with their ground state (10 atoms, 98 k-points, further k-points of its own for the field's response): 26 s on 16 vCPUs (Intel Xeon).", "r²SCAN DFPT Raman tensors and χ⁽²⁾ with their ground state (10 atoms, 4×4×4 k-mesh, 7×7×7 k-mesh for the density and further k-points of its own for the field's response): 5.9 min on 16 vCPUs (Intel Xeon).", "Together these used 2.4 vCPU-hours."]}}